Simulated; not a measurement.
{"formula": "CsPaBr4", "space_group": "C2/m", "property": "refractive index and optical absorption", "method": {"name": "r²SCAN+rVV10 by independent particles, moved to HSE06's gap, without excitons, local fields, phonons or spin–orbit coupling", "program": "dft", "known_error": "In our test on PbTe, whose gap spin–orbit coupling nearly closes, this method falsely made it a solar cell of 28% efficiency."}, "notes": ["Spin–orbit coupling, which is left out, splits a partly filled f shell, and may change the gap and this spectrum markedly.", "The onsets share the error of HSE06's gap. We have no test on such magnets, and in our tests on four magnetic dioxides of actinides HSE06 missed the measured gap by 0.3 eV on average.", "Coordinates of k are in the reciprocal axes of the conventional cell.", "The remaining notes are on the crystal's structure and ground state.", "Few compounds of Pa have been made, so a missing competing phase is likelier than usual.", "A partly filled 5f shell has several states in r²SCAN, and a calculation can end in one that is up to 0.1 eV per atom above the lowest, with another gap and another ranking of the magnetic orders.", "r²SCAN puts the filled 5f levels of protactinium too high and the empty ones too low, so the real gap may be much wider than r²SCAN's, as it was by 1.5 to 2 eV in our tests of three dioxides.", "With spin–orbit coupling a gap in r²SCAN+rVV10 is usually too narrow, so it needn't be nearer the real one than the gap without.", "r²SCAN+rVV10 can choose the wrong magnetic order, or give one to a crystal that really has none."], "caution": "Some of these results are doubtful; see the notes after them.", "values": {"refractive_index_at_long_wavelengths": 1.91, "electronic_permittivity": 3.65, "refractive_index_at_589_nm": 2.0, "refractive_index_at_589_nm_by_polarisation": {"at 25° from a": 1.99, "along b": 2.0, "at 10° from c": 2.01}, "birefringence_at_long_wavelengths": 0.188, "birefringence_at_589_nm": 0.017, "abbe_number": null, "onset_of_direct_absorption_at_1_per_μm_eV": 1.79, "onset_above_band_gap_eV": 0.88, "onset_of_direct_absorption_at_10_per_μm_eV": 3.41, "direct_absorption_at_589_nm_per_μm": 1.7, "efficiency_of_an_ideal_solar_cell_0.5_μm_thick_by_direct_absorption_percent": 5.5}, "structure": {"cell": {"a": 16.148, "b": 8.292, "c": 6.96, "beta": 104.74}, "sites": [["Cs", "4i", 0.1918, 0, 0.2387], ["Pa", "4i", 0.4999, 0, 0.2506], ["Br", "4g", 0, 0.2088, 0], ["Br", "4i", 0.3382, 0, 0.9007], ["Br", "8j", 0.1119, 0.2849, 0.5665]], "relaxed_in": "r²SCAN+rVV10", "starting_structure": "a calculated one from the Alexandria database"}, "ground_state": {"method": "r²SCAN+rVV10", "program": "dft", "energy_above_hull_meV_per_atom": 21, "magnetic_order": "ferromagnetic", "kind_of_order_is_decided_in_this_method": false}, "notes_on_the_results": {"notes": ["Spin–orbit coupling takes much of r²SCAN+rVV10's gap, so this spectrum, which lacks it, may be far from the real one.", "Every transition is moved up by 1.13 eV, which makes the least direct gap 1.79 eV, as in HSE06. The band gap in HSE06 is 0.91 eV, and without a phonon or the flip of a spin nothing is absorbed between the two.", "The transition across r²SCAN+rVV10's least direct gap, at the zone-boundary point k = (1, 0, 0), is weak: its Kane energy 2|p|²/m is 0.02 eV, as a mean over polarisations. Several states lie at each end, and the Kane energy is summed over those at one end. The first transition at that point whose mean Kane energy is 1 eV or more lies 1.74 eV higher.", "Some polarisation reaches 1 per μm at 1.79 eV, and each has done so by 2.08 eV. But they don't all reach it at once until 3.30 eV.", "Up to 9 eV, the mean ε₂, smoothed by 0.1 eV, has peaks of 3.3 at 3.5 eV and 2.1 at 6.3 eV.", "Light of 589 nm lies above the direct gap, so the index there is the real part of a complex one, which we haven't tested and which can change fast with the wavelength. The mean index rises by 0.1398 from 656 to 486 nm, for an Abbe number of 7.1, which doesn't count, since the crystal absorbs at or near those wavelengths.", "Sunlight (AM1.5G) offers 52.1 mA/cm² above the band gap of 0.91 eV, of which a film 500 nm thick on a mirror, with no reflection at its front, absorbs 10.3 by direct transitions. With only the radiative loss of a perfect absorber with that gap, a film's efficiency would be 5.5%. That is as uncertain as the absorption near the edge.", "The shift exceeds the gap that it corrects, so the strength of the absorption near the edge is uncertain. Where that absorption is strong, the index is uncertain too, even at long wavelengths. In a magnet one shift for all transitions is crude, and those within an ion's own shell, which colour many such crystals, are missing. With Pa, spin–orbit coupling could lower the edge by anything from almost nothing to about 1.2 eV, and no value from this spectrum is corrected for that. If p, d or f levels of Pa form a band edge, spin–orbit coupling mixes them, which can brighten a weak or forbidden transition, though not one that parity forbids, and can shrink the spread between polarisations. r²SCAN+rVV10 misplaces the f levels of Pa, so the transitions from or to them are unreliable.", "The remaining notes are on the crystal's structure and ground state.", "The ground state's moments on protactinium are the spins alone, without the orbital moments that spin–orbit coupling brings. The real moments on protactinium, and their order, may be quite different, or they may vanish.", "The magnetic order is undecided, since the lowest states are too close to rank with confidence."]}, "run_times": {"this_property": ["HSE06 single point with band energies (12 atoms, 24 k-points, bands at 4 k-points, spin-polarised): 5.0 min on 16 vCPUs (AMD EPYC).", "HSE06 single point with band energies (12 atoms, 24 k-points, bands at 4 k-points, spin-polarised): 9.6 min on 32 vCPUs (Intel Xeon).", "PBEsol+U single point, 3 runs (12 atoms, 9 k-points, spin-polarised): 24 to 86 s each on 4 vCPUs (Intel Xeon), summing to 2.9 min.", "PBEsol+U search for the lowest filling of the orbitals (12 atoms, 9 k-points, spin-polarised, light settings): 5.5 min on 4 vCPUs (Intel Xeon).", "r²SCAN+rVV10 single point with independent-particle optics, 2 runs (12 atoms, 120 k-points, spin-polarised): 94 s (1 k-point for the optics, 45 empty bands) and 21 min (100 empty bands, k·p interpolation between the k-points) on 16 vCPUs (Intel Xeon).", "Together these used 13 vCPU-hours."]}}